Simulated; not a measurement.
{"formula": "Co8Ge2B3", "space_group": "Pmmn", "property": "altermagnetism and spin splitting", "method": {"name": "r²SCAN", "program": "dft", "known_error": "Its classing of a given order agreed with a second analysis for all 137 antiferromagnets in our tests, so it is as sure as the calculated order and structure."}, "notes": ["These values belong to the calculated collinear order, which may well not be the real one, and another order would have others.", "The remaining notes are on the crystal's structure and ground state.", "r²SCAN puts the magnetic metals Cr, Fe and Co too low in energy beside many of their compounds, so one that has been made can seem unstable, most of all where that element is among its competing phases.", "r²SCAN can give a metal moments that are too large, or that the real one lacks, and can choose the wrong order."], "caution": "The crystal's structure or ground state is in some doubt; see the notes after the results.", "values": {"is_altermagnet": false, "largest_spin_moment_within_a_sphere_μB": 1.66, "best_other_order_less_best_altermagnet_meV_per_magnetic_atom": -17}, "structure": {"origin_choice": 2, "cell": {"a": 2.848, "b": 14.964, "c": 6.008}, "sites": [["Co", "2a", 0.25, 0.25, 0.0427], ["Co", "2b", 0.25, 0.75, 0.3031], ["Co", "4e", 0.25, 0.0233, 0.2193], ["Co", "4e", 0.25, 0.1082, 0.6239], ["Co", "4e", 0.25, 0.6662, 0.6781], ["Ge", "4e", 0.25, 0.6165, 0.0452], ["B", "2a", 0.25, 0.25, 0.4483], ["B", "4e", 0.25, 0.5322, 0.5465]], "relaxed_in": "r²SCAN", "starting_structure": "a guess, made by putting other elements into another crystal's structure, and relaxing or resizing it with learned potentials"}, "ground_state": {"method": "r²SCAN", "program": "dft", "energy_above_hull_meV_per_atom": 69, "magnetic_order": "antiferromagnetic", "kind_of_order_is_decided_in_this_method": false}, "notes_on_the_results": {"notes": ["In the calculated order, spins are parallel out to 3.79 Å, and opposed in all of the Co4–Co4 pairs at 3.84 Å and in none of the Co2–Co5 pairs at 3.84 Å. An element's sites are numbered as they come in the structure. The real crystal's pattern can be another.", "It isn't an altermagnet, since an inversion takes one spin's atoms to the other's, which makes the two spins' bands the same at every k-point. Of the orders that were searched, the best altermagnet lies 17 meV per magnetic atom higher. That compares the best order of each sort on the structure and k-points of the search's rougher runs, and so leaves out what each gains by relaxing.", "The remaining notes are on the crystal's structure and ground state.", "The magnetic order is undecided, since the lowest states are too close to rank with confidence."]}}